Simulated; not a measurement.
{"formula": "Ag8Au", "space_group": "I4/mmm", "property": "relaxed structure and formation energy", "method": {"name": "r²SCAN", "program": "dft", "known_error": "On alloys and other crystals with few anions or none in our tests, it missed measured formation enthalpies by 0.05 eV per atom and volumes by 1.5% on average. Its competing phases and elements may have used any of our builds. Put on one zero, their energies agreed within 0.13 meV per atom in nine of ten, but about one magnetic run in fifty ended in another state."}, "notes": ["A learned potential took the relaxation's first steps, and DFT finished it. No distortion of lower symmetry was looked for, except any that an order of spins or orbitals brings, so the crystal may be unstable against one.", "The values with spin–orbit coupling rest on a further run, with no atom moved. All the others leave it out.", "The hull is built from a list of measured and predicted phases of these elements, in the same method. Most of those were relaxed by a learned potential and then loosely by DFT, which in a few left the potential's cell as it was.", "In our tests the cohesive energies of 22 transition metals missed by 0.4 eV per atom on average, and a compound carries its elements' errors in proportion.", "The states at the Fermi level are averaged over about 0.1 eV.", "A label such as Ag1 counts that element's sites, in the structure's order.", "The formation energy is relative to fcc Ag and fcc Au.", "Our list of phases has no other structure of this formula, so none was compared."], "structure": {"cell": {"a": 8.699, "c": 4.114}, "sites": [["Ag", "8h", 0.3332, 0.3332, 0], ["Ag", "8i", 0.3337, 0, 0], ["Au", "2a", 0, 0, 0]], "relaxed_in": "r²SCAN", "before_relaxation": {"source": "a calculated one from the Alexandria database", "space_group": "I4/mmm", "cell": {"a": 9.041, "c": 3.951}, "sites": [["Ag", "8h", 0.3331, 0.3331, 0], ["Ag", "8i", 0.3335, 0, 0], ["Au", "2a", 0, 0, 0]]}}, "values": {"formation_energy_eV_per_atom": -0.03, "energy_above_hull_meV_per_atom": 0, "cohesive_energy_eV_per_atom": 2.96, "band_gap_eV": 0.0, "states_at_fermi_level_per_eV_per_atom": 0.23, "unenhanced_sommerfeld_coefficient_mJ_per_K2_per_mol_of_atoms": 0.54, "density_g_per_cm3": 11.31, "volume_Å3_per_atom": 17.29, "magnetic_order": "none", "formation_energy_with_spin_orbit_eV_per_atom": -0.029, "band_gap_with_spin_orbit_eV": 0.0, "states_at_fermi_level_with_spin_orbit_per_eV_per_atom": 0.23, "dimensions_of_bonding": 3, "is_polar": false, "nearest_neighbours_Å": {"Ag–Ag": 2.89, "Ag–Au": 2.9}, "neighbours": {"Ag1": "10 Ag (6 at 2.90 and 4 at 2.91 Å) and 2 Au at 2.91 Å [cuboctahedron]", "Ag2": "11 Ag (1 at 2.89, 6 at 2.90 and 4 at 2.91 Å) and 1 Au at 2.90 Å [cuboctahedron]", "Au": "12 Ag (4 at 2.90 and 8 at 2.91 Å) [cuboctahedron]"}, "lowest_mixture_of_other_formulas": [{"formula": "Ag7Au", "space_group": "Fm-3m", "share_of_atoms": 0.889, "formation_energy_eV_per_atom": -0.032, "structure_is_from": "Alexandria"}, {"formula": "Ag", "share_of_atoms": 0.111}], "energy_above_that_mixture_meV_per_atom": -1}, "notes_on_the_results": {"notes": ["The relaxed crystal is itself among the listed phases, one from Alexandria.", "No lower state came from starting with parallel spins."]}, "run_times": {"relaxation_and_ground_state": ["The learned potential PET-MAD, first guess at the structure, which DFT may not use (9 atoms): 14 s on 4 vCPUs (AMD EPYC).", "r²SCAN single point, 5 runs (9 atoms): from 14 s (192 k-points, light settings) to 34 s (648 k-points) on 4 vCPUs (Intel Xeon), summing to 1.9 min.", "r²SCAN relaxation, 2 runs (9 atoms): 12 s (320 k-points, 5 steps) and 13 s (648 k-points, 4 steps) on 16 vCPUs (Intel Xeon).", "r²SCAN single point with band energies (9 atoms, 320 k-points, bands at 134 k-points): 7 s on 16 vCPUs (Intel Xeon).", "r²SCAN single point with density of states (9 atoms, 192 k-points, 1,536-point k-mesh for the density of states): 38 s on 4 vCPUs (Intel Xeon).", "r²SCAN+SOC single point with density of states (9 atoms, 192 k-points, 1,536-point k-mesh for the density of states): 57 s on 16 vCPUs (Intel Xeon).", "Together these used 35 vCPU-minutes."]}}